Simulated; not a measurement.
{"formula": "Ca2PdRuO6", "space_group": "C2/m", "property": "magnetic ground state among collinear orders", "method": {"name": "r²SCAN", "program": "dft", "known_error": "On oxides and halides that come out as metals without a U in our tests, it told rightly whether a magnet has a net moment or is an antiferromagnet in 25 of 44, and gave moments to 32 of 38 that have no magnetic order. Its competing phases and elements may have used any of our builds. Put on one zero, their energies agreed within 0.13 meV per atom in nine of ten, but about one magnetic run in fifty ended in another state."}, "notes": ["The moments are spins alone, and a site's is that within a sphere whose radius is about 0.4 of its atom's shortest bond. That holds only a third to three quarters of a 4d or 5d ion's spin.", "A label such as O1 counts that element's sites, in the structure's order.", "Without a U, r²SCAN can turn an insulating oxide or halide with moments into a metal.", "r²SCAN can give a metal moments that are too large, or that the real one lacks, and can choose the wrong order."], "caution": "Some of these results are doubtful; see the notes after them.", "structure": {"cell": {"a": 9.406, "b": 5.451, "c": 5.539, "beta": 124.98}, "sites": [["Ca", "4i", 0.2487, 0, 0.7309], ["Pd", "2a", 0, 0, 0], ["Ru", "2d", 0, 0.5, 0.5], ["O", "4i", 0.2573, 0, 0.149], ["O", "8j", 0.0632, 0.2527, 0.3227]], "relaxed_in": "r²SCAN", "starting_structure": "a calculated one from the Alexandria database"}, "values": {"magnetic_order": "ferrimagnetic", "kind_of_order_is_decided_in_this_method": true, "net_moment_μB_per_formula_unit": 2.0, "magnetisation_T": 0.2, "site_moments_μB": {"Pd": -0.26, "Ru": 1.28, "O1": 0.09, "O2": 0.09}, "spin_polarisation_at_fermi_level_percent": -90, "list_of_orders": [{"order": "parallel spins on Ru with Pd opposed", "energy_meV_per_magnetic_atom": 0}, {"order": "spins opposed in half of the Ru–Ru pairs at 5.44 Å, none at 5.45 Å and half at 5.51 Å", "energy_meV_per_magnetic_atom": 6.2}, {"order": "spins opposed in all of the Ru–Ru pairs at 5.44 Å, none at 5.45 Å and all at 5.51 Å", "energy_meV_per_magnetic_atom": 10.8}, {"order": "spins opposed in half of the Ru–Ru pairs at 5.44 Å, all at 5.45 Å and half at 5.51 Å", "energy_meV_per_magnetic_atom": 20}]}, "ground_state": {"method": "r²SCAN", "program": "dft", "energy_above_hull_meV_per_atom": 65}, "notes_on_the_results": {"notes": ["By their coarse meshes of k-points, the list's energies can be several meV off.", "The polarisation is averaged over about 0.1 eV, and is negative since it favours the minority spin.", "The pairs that O bridges at over 140° are Pd–O–Ru at 3.85 Å (145°) and 3.89 Å (152°), all opposed.", "This is the lowest state found from 11 collinear starts. The list's distances and energies, per Ru, are from rougher runs with fewer k-points, on the structure relaxed from parallel spins. With the two compared states relaxed and with the full k-points, the best other state whose large spins aren't parallel lies 4.1 meV per Ru higher. The list leaves out further states, from +26 up.", "The majority spin has a gap of 0.75 eV, with the Fermi level within 0.05 eV of its upper edge.", "The ground state leaves out spin–orbit coupling, which is strong on Ru, and can change or remove the moments, and with them the order and any gap."]}}